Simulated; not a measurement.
{"molecule": "Ni(C2H4)(CO)3", "what": "How tricarbonyl(ethylene)nickel ionises, takes up an electron and breaks into ions, in the gas", "formula": "C5H4NiO3", "ligands": {"C2H4": "ethylene", "CO": "carbonyl"}, "about": "Each species is calculated as one molecule in vacuum, in its lowest form found. Molecules are chosen to fill series, and some have never been made.", "series": ["The ions of M(C2H4)(CO)3, in the gas", "The ions of Ni(CO)3L (L neutral), in the gas", "The ions of Ni(C2H4)(CO)ₙ, in the gas", "Ions by the loss of C2H4 from M(C2H4)(CO)3, in the gas", "Ions by the loss of L from Ni(CO)3L (L neutral), in the gas", "Ions by the loss of C2H4 from Ni(C2H4)(CO)ₙ, in the gas", "Ions by the loss of CO from M(C2H4)(CO)3, in the gas", "Ions by the loss of CO from Ni(CO)3L (L neutral), in the gas", "Ions by the loss of CO from Ni(C2H4)(CO)ₙ, in the gas"], "method": {"program": "PySCF 2.15.1, with density fitting. Our own code converges most of its orbitals, by direct minimisation, moves the atoms, and does some of its sums in a faster order.", "structures": "Relaxed in ωB97X-D3(BJ) and def2-TZVP (def2-SVP on C and H past 12 atoms), with core potentials beyond Kr, and with diffuse s and p functions for an anion. Differences of its forces gave the harmonic vibrations. Hirshfeld's charges and spins rest on spherical, spin-restricted Hartree–Fock atoms in their ground configurations, with fractional fillings.", "search": "A neutral's shapes, conformers and spins were searched with the learned potential OrbMol-v2, and then with DFT. Each ion was relaxed in its likely spins, first in def2-SVP, from the neutral's structure, from forms that the potential proposed and, with up to 8 atoms, from stretched and bent ones. It's the lowest form that any start reached, even if its bonds changed. Other isomers weren't searched for, and may lie lower.", "energies": "Differences of single points on those structures, with all electrons and scalar relativity (X2C), in x2c-TZVPPall with diffuse s, p and d functions (on H, x2c-TZVPall with a diffuse s). Each electronic state is the lowest found in ωB97X-D3(BJ), and the other methods start from it. Open shells are unrestricted, and so is a singlet where that was found to lower it. The main method is ωB97M-V, whose VV10 term is added after convergence, and B2GP-PLYP is a double hybrid. Each species has the spin that is lowest in ωB97M-V, unless all three other functionals put another lower. PBE0, and r²SCAN more so, tend to spread a hole or an extra electron too widely, which makes such ions too stable. An anion counts only if it holds its electron, in ωB97M-V and at its own structure, since the energy of one that doesn't depends on the basis.", "shared_terms": "Every method's value includes the same spin–orbit shift, from two-component X2C with Boettger's screening, in a split-valence basis, with 30% exact and 70% non-collinear Slater exchange, whose spin part is scaled where a transition metal's spin would otherwise change. In tests that scaling itself lowered a state by up to 0.14 eV (2% of an ionisation energy), and which states had it isn't recorded. The shift can also miss much of a degenerate level's lowering, which matters most in small radicals of heavy metals. Adiabatic values and thresholds are for 0 K, with the same unscaled zero-point energies. Vertical ones have none. An affinity is positive where the anion lies below the neutral.", "neutrals_whose_search_was_refined_in_PBE0-D3(BJ)_in_dft": ["Ni(C2H4)(CO)3", "Ni(CO)3", "C2H4", "Ni(C2H4)(CO)2", "CO"]}, "checks_against_measurements": ["On 24 measured vertical ionisation energies of transition metals' compounds (d⁰ and d¹⁰ halides and oxides, metallocenes and two carbonyls), ωB97M-V is off by a mean of 0.22 eV (2.3%), which passes the limit of 5% that was set beforehand, as do its trends. It had no case like this one, so this counts as unchecked.", "On 23 measured adiabatic ionisation energies of transition metals' compounds (small oxides, carbonyls, Cp compounds and three monofluorides), ωB97M-V is off by a mean of 0.22 eV (2.9%), which passes the limit of 5% that was set beforehand, as do its trends. It had no case like this one, so this counts as unchecked.", "On 36 measured adiabatic electron affinities of transition metals' compounds (mostly oxides and carbonyls, with only two halides), ωB97M-V is off by a mean of 0.20 eV (9.8%), which passes the limit of 12% that was set beforehand, as do its trends. It had no case like this one, so this counts as unchecked.", "On 14 measured vertical detachment energies (two thirds of them of metal halides' closed-shell anions), ωB97M-V is off by a mean of 0.13 eV (2.7%), but that is too few to judge. It gave no value for 1 more. Its mean signed error is -2.0%, and its largest is 0.22 eV. Its differences between related molecules are 17% off, and 5 of the 5 that are clearly not zero have the right sign. The other methods' mean errors are PBE0-D3(BJ) 11.1% on 14, r²SCAN-D4 15.0% on 14, B2GP-PLYP-D3(BJ) 5.4% on 14, CCSD(T) 1.2% on 14.", "On 16 measured thresholds of dissociative ionisation (of halomethanes, three hydrides and three carbonyls), ωB97M-V is off by a mean of 0.25 eV (2.1%), which passes the limit of 3% that was set beforehand, as do its trends. It had no case like this one, so this counts as unchecked.", "Vertical affinities and the other thresholds have no check of their own."], "check_of_the_search": "120 of these molecules, of up to 25 atoms, were drawn at random and calculated again from other starts, with twice the search. Of 63 main-group ones, 59 kept their ionisation energies and adiabatic affinity within 0.05 eV (about 0.5% of an ionisation energy), and in 1 a value changed by over 0.2 eV or only one search found the ion. Of 57 with a transition metal, 54 kept their ionisation energies and adiabatic affinity within 0.05 eV (about 0.5% of an ionisation energy), and in none a value changed by over 0.2 eV or only one search found the ion.", "check_in_a_second_code": "Psi4 1.11 repeated ωB97M-V's single points for 56 small molecules drawn at random, from its own first guess and with no search for the electronic state. Of 99 adiabatic ionisation energies and affinities, 88 agree within 0.02 eV (about 0.2% of an ionisation energy, or 1% of an affinity), and 9 differ by over 0.1 eV. In 8 of those Psi4's total energies are the higher, as they would be if it stopped in a higher state. The median difference is 0.3 meV. ", "doubts": ["Some of these results are doubtful; see the notes after them."], "ionisation": {"vertical_ionisation_energy": {"eV": {"ωB97M-V": 7.7, "PBE0-D3(BJ)": 7.82, "r²SCAN-D4": 8.31, "B2GP-PLYP-D3(BJ)": 9.77}, "agreement": "They agree on its sign, and span 2.07 eV (27% of ωB97M-V's).", "of_which_eV": {"spin–orbit": -0.01}}, "adiabatic_ionisation_energy": {"eV": {"ωB97M-V": 7.17, "PBE0-D3(BJ)": 7.44, "r²SCAN-D4": 8.2, "B2GP-PLYP-D3(BJ)": 9.51}, "agreement": "They agree on its sign, and span 2.34 eV (33% of ωB97M-V's).", "of_which_eV": {"zero-point": -0.02, "spin–orbit": 0.0}}, "the_ion's_relaxation_from_the_neutral's_structure_in_ωB97M-V_eV": -0.52, "the_orbital_that_is_emptied_in_ωB97M-V": {"percent_on": {"Ni 3d": 76, "C 2p": 9, "C 2s": 6, "O 2p": 5}, "rms_radius_Å": 1.2, "without_that_electron_it_is_a": "doublet"}}, "attachment": {"adiabatic_electron_affinity": {"the_ion_is": "loosely held pieces", "eV": {"ωB97M-V": 0.36, "PBE0-D3(BJ)": 0.63, "r²SCAN-D4": 0.71, "B2GP-PLYP-D3(BJ)": -0.12}, "agreement": "They disagree on its sign, and span 0.83 eV (231% of ωB97M-V's).", "of_which_eV": {"zero-point": 0.09, "spin–orbit": 0.0}}, "anion's_vertical_detachment_energy": {"the_ion_is": "loosely held pieces", "eV": {"ωB97M-V": 1.1, "PBE0-D3(BJ)": 1.37, "r²SCAN-D4": 1.56, "B2GP-PLYP-D3(BJ)": 1.01}, "agreement": "They agree on its sign, and span 0.55 eV (50% of ωB97M-V's).", "of_which_eV": {"spin–orbit": 0.0}}, "the_extra_electron's_orbital_in_the_relaxed_anion_in_ωB97M-V": {"percent_on": {"C 2p": 64, "O 2p": 24, "beyond the free atoms' filled and partly filled shells": 11}, "rms_radius_Å": 2.3, "without_that_electron_it_is_a": "singlet"}, "notes": ["At the neutral's structure, Ni(C2H4)(CO)3⁻ isn't bound in these calculations, so no vertical affinity is given.", "Ni(C2H4)(CO)3⁻ has 2 stretched or broken Ni–C bonds (3.79, 4.04 Å). Without the long bonds, its pieces are C3NiO3 (Hirshfeld charge -0.94) and C2H4 (Hirshfeld charge -0.06).", "A spectrum is unlikely to show the adiabatic value, since that form is so unlike the neutral, and a barrier may lie between them.", "In the search's def2-SVP, the lowest form with the neutral's bonds is a doublet 0.3 eV higher, which may not be a minimum."]}, "breaking": {"a_threshold_is": "The least energy that an electron has to bring, for two parts at rest in their lowest forms. An ion can appear later than that, since no barrier or rate of breaking is calculated, and attachment happens only at the molecule's resonances, which aren't calculated either. A negative threshold means that the step gives out energy. To break a bond into neutrals or an ion pair, an electron usually has to excite the molecule first, which can take several eV more than the energy given. Only the breaks that are listed were calculated, and another, such as one within a ligand or the loss of H2 or HX, may need less.", "breaks": [{"parts": [{"species": "Ni(CO)3", "name": "tricarbonylnickel", "spins": {"Ni(CO)3": "singlet", "Ni(CO)3⁺": "doublet", "Ni(CO)3⁻": "doublet"}, "in_ωB97M-V_eV": {"adiabatic ionisation energy": 7.57, "adiabatic electron affinity": 0.89}}, {"species": "C2H4", "name": "ethylene", "spins": {"C2H4": "singlet", "C2H4⁺": "doublet"}, "in_ωB97M-V_eV": {"adiabatic ionisation energy": 10.23}, "notes": ["No form of C2H4⁻ was found that holds its electron and lies less than 1 eV above C2H4, in ωB97X-D3(BJ) and without zero-point energy."]}], "thresholds": [{"bond dissociation energy at 0 K": "Ni(C2H4)(CO)3 → Ni(CO)3 + C2H4", "eV": {"ωB97M-V": 0.63, "PBE0-D3(BJ)": 0.7, "r²SCAN-D4": 0.89, "B2GP-PLYP-D3(BJ)": 1.11}, "agreement": "They agree on its sign, and span 0.48 eV (76% of ωB97M-V's).", "of_which_eV": {"zero-point": -0.09, "spin–orbit": 0.0}}, {"dissociative ionisation": "e⁻ + Ni(C2H4)(CO)3 → Ni(CO)3⁺ + C2H4 + 2 e⁻", "eV": {"ωB97M-V": 8.2, "PBE0-D3(BJ)": 8.55, "r²SCAN-D4": 9.54, "B2GP-PLYP-D3(BJ)": 10.67}, "agreement": "They agree on its sign, and span 2.47 eV (30% of ωB97M-V's).", "of_which_eV": {"zero-point": -0.11, "spin–orbit": 0.0}, "dissociation_energy_of_Ni(C2H4)(CO)3⁺_into_these_in_ωB97M-V_eV": 1.02}, {"dissociative ionisation": "e⁻ + Ni(C2H4)(CO)3 → Ni(CO)3 + C2H4⁺ + 2 e⁻", "eV": {"ωB97M-V": 10.86, "PBE0-D3(BJ)": 10.91, "r²SCAN-D4": 11.06, "B2GP-PLYP-D3(BJ)": 11.38}, "agreement": "They agree on its sign, and span 0.52 eV (5% of ωB97M-V's).", "of_which_eV": {"zero-point": -0.15, "spin–orbit": 0.0}, "dissociation_energy_of_Ni(C2H4)(CO)3⁺_into_these_in_ωB97M-V_eV": 3.69}, {"dissociative attachment": "e⁻ + Ni(C2H4)(CO)3 → Ni(CO)3⁻ + C2H4", "eV": {"ωB97M-V": -0.26, "PBE0-D3(BJ)": -0.51, "r²SCAN-D4": -0.59, "B2GP-PLYP-D3(BJ)": 0.22}, "agreement": "They disagree on its sign, and span 0.81 eV (312% of ωB97M-V's).", "of_which_eV": {"zero-point": -0.09, "spin–orbit": 0.0}, "dissociation_energy_of_Ni(C2H4)(CO)3⁻_into_these_in_ωB97M-V_eV": 0.1}, {"ion pair": "e⁻ + Ni(C2H4)(CO)3 → Ni(CO)3⁻ + C2H4⁺ + e⁻", "eV": {"ωB97M-V": 9.98, "PBE0-D3(BJ)": 9.7, "r²SCAN-D4": 9.58, "B2GP-PLYP-D3(BJ)": 10.5}, "agreement": "They agree on its sign, and span 0.92 eV (9% of ωB97M-V's).", "of_which_eV": {"zero-point": -0.15, "spin–orbit": 0.0}}]}, {"parts": [{"species": "Ni(C2H4)(CO)2", "name": "dicarbonyl(ethylene)nickel", "spins": {"Ni(C2H4)(CO)2": "singlet", "Ni(C2H4)(CO)2⁺": "doublet", "Ni(C2H4)(CO)2⁻": "doublet"}, "in_ωB97M-V_eV": {"adiabatic ionisation energy": 7.36, "adiabatic electron affinity": 0.16}}, {"species": "CO", "name": "carbon monoxide", "spins": {"CO": "singlet", "CO⁺": "doublet"}, "in_ωB97M-V_eV": {"adiabatic ionisation energy": 14.21}, "notes": ["No form of CO⁻ was found that holds its electron and lies less than 1 eV above CO, in ωB97X-D3(BJ) and without zero-point energy."]}], "thresholds": [{"bond dissociation energy at 0 K": "Ni(C2H4)(CO)3 → Ni(C2H4)(CO)2 + CO", "eV": {"ωB97M-V": 0.55, "PBE0-D3(BJ)": 0.69, "r²SCAN-D4": 0.95, "B2GP-PLYP-D3(BJ)": 1.27}, "agreement": "They agree on its sign, and span 0.72 eV (131% of ωB97M-V's).", "of_which_eV": {"zero-point": -0.07, "spin–orbit": 0.0}}, {"dissociative ionisation": "e⁻ + Ni(C2H4)(CO)3 → Ni(C2H4)(CO)2⁺ + CO + 2 e⁻", "eV": {"ωB97M-V": 7.91, "PBE0-D3(BJ)": 8.31, "r²SCAN-D4": 9.31, "B2GP-PLYP-D3(BJ)": 10.45}, "agreement": "They agree on its sign, and span 2.54 eV (32% of ωB97M-V's).", "of_which_eV": {"zero-point": -0.12, "spin–orbit": 0.0}, "dissociation_energy_of_Ni(C2H4)(CO)3⁺_into_these_in_ωB97M-V_eV": 0.73}, {"dissociative ionisation": "e⁻ + Ni(C2H4)(CO)3 → Ni(C2H4)(CO)2 + CO⁺ + 2 e⁻", "eV": {"ωB97M-V": 14.76, "PBE0-D3(BJ)": 14.67, "r²SCAN-D4": 14.79, "B2GP-PLYP-D3(BJ)": 15.3}, "agreement": "They agree on its sign, and span 0.63 eV (4% of ωB97M-V's).", "of_which_eV": {"zero-point": -0.06, "spin–orbit": 0.0}, "dissociation_energy_of_Ni(C2H4)(CO)3⁺_into_these_in_ωB97M-V_eV": 7.59}, {"dissociative attachment": "e⁻ + Ni(C2H4)(CO)3 → Ni(C2H4)(CO)2⁻ + CO", "eV": {"ωB97M-V": 0.38, "PBE0-D3(BJ)": 0.28, "r²SCAN-D4": 0.39, "B2GP-PLYP-D3(BJ)": 1.15}, "agreement": "They agree on its sign, and span 0.87 eV (229% of ωB97M-V's).", "of_which_eV": {"zero-point": -0.12, "spin–orbit": 0.0}, "dissociation_energy_of_Ni(C2H4)(CO)3⁻_into_these_in_ωB97M-V_eV": 0.74}, {"ion pair": "e⁻ + Ni(C2H4)(CO)3 → Ni(C2H4)(CO)2⁻ + CO⁺ + e⁻", "eV": {"ωB97M-V": 14.6, "PBE0-D3(BJ)": 14.26, "r²SCAN-D4": 14.22, "B2GP-PLYP-D3(BJ)": 15.17}, "agreement": "They agree on its sign, and span 0.95 eV (7% of ωB97M-V's).", "of_which_eV": {"zero-point": -0.12, "spin–orbit": 0.0}}]}], "notes": ["In ωB97M-V the lowest dissociative ionisation here is e⁻ + Ni(C2H4)(CO)3 → Ni(C2H4)(CO)2⁺ + CO + 2 e⁻, at 7.91 eV. It's the lowest in the other methods too.", "In ωB97M-V the lowest dissociative attachment here is e⁻ + Ni(C2H4)(CO)3 → Ni(CO)3⁻ + C2H4, at -0.26 eV. It's the lowest in the other methods too."]}, "structures": [{"species": "Ni(C2H4)(CO)3", "spin": "singlet", "in_ωB97X-D3(BJ)": {"parts": [{"part": "Ni", "count": 1, "Hirshfeld_charge_e": -0.05}, {"part": "C2H4", "count": 1, "distances_Å": {"Ni–C": [2.142, 2.142]}, "Hirshfeld_charge_e": 0.05}, {"part": "CO", "count": 2, "distances_Å": {"Ni–C": 1.815}, "Hirshfeld_charge_e": -0.01}, {"part": "CO", "count": 1, "distances_Å": {"Ni–C": 1.852}, "Hirshfeld_charge_e": 0.01}], "angles_degrees": {"C–Ni–C": [110], "C–Ni–C2H4": [106, 111]}, "zero_point_energy_eV": 2.123, "atoms_Å": "Ni 0.000 0.000 0.000; C 2.092 -0.457 -0.014; C 1.699 -0.231 1.283; H 2.165 -1.471 -0.415; H 2.599 0.325 -0.586; H 1.449 -1.060 1.951; H 1.886 0.734 1.762; C -0.852 1.155 1.110; O -1.394 1.882 1.801; C -0.006 0.665 -1.689; O -0.018 1.084 -2.748; C -0.843 -1.649 0.033; O -1.385 -2.649 0.044"}}, {"species": "Ni(C2H4)(CO)3⁺", "spin": "doublet", "⟨S²⟩_in_ωB97M-V": 0.76, "starts_relaxed": {"by the learned potential": 24, "by DFT": 2}, "in_ωB97X-D3(BJ)": {"parts": [{"part": "Ni", "count": 1, "Hirshfeld_charge_e": 0.16, "Hirshfeld_spin": 0.96}, {"part": "C2H4", "count": 1, "distances_Å": {"Ni–C": [2.292, 2.293]}, "Hirshfeld_charge_e": 0.24, "Hirshfeld_spin": 0.0}, {"part": "CO", "count": 2, "distances_Å": {"Ni–C": 1.972}, "Hirshfeld_charge_e": 0.19, "Hirshfeld_spin": 0.0}, {"part": "CO", "count": 1, "distances_Å": {"Ni–C": 1.986}, "Hirshfeld_charge_e": 0.21, "Hirshfeld_spin": 0.03}], "angles_degrees": {"C–Ni–C": [99, 118], "C–Ni–C2H4": [104, 116]}, "zero_point_energy_eV": 2.107, "atoms_Å": "Ni 0.000 0.000 0.000; C 2.121 0.547 0.680; C 2.148 -0.753 0.276; H 2.394 1.363 0.003; H 1.994 0.808 1.737; H 2.444 -1.030 -0.742; H 2.043 -1.572 0.997; C -0.996 1.486 0.829; O -1.569 2.335 1.288; C -0.043 0.594 -1.894; O -0.025 0.928 -2.965; C -0.925 -1.730 -0.188; O -1.458 -2.710 -0.310"}}, {"species": "Ni(C2H4)(CO)3⁻", "spin": "doublet", "⟨S²⟩_in_ωB97M-V": 0.78, "starts_relaxed": {"by the learned potential": 24, "by DFT": 3}, "in_ωB97X-D3(BJ)": {"parts": [{"part": "Ni", "count": 1, "Hirshfeld_charge_e": -0.19, "Hirshfeld_spin": 0.09}, {"part": "C2H4", "count": 1, "distances_Å": {"Ni–C": [3.789, 4.039]}, "Hirshfeld_charge_e": -0.06, "Hirshfeld_spin": 0.05}, {"part": "CO", "count": 3, "distances_Å": {"Ni–C": 1.772}, "Hirshfeld_charge_e": -0.24, "Hirshfeld_spin": 0.28}], "angles_degrees": {"C–Ni–C": [120], "C–Ni–C2H4": [78, 81, 108]}, "zero_point_energy_eV": 2.036, "atoms_Å": "Ni 0.000 0.000 0.000; C 3.685 0.033 0.882; C 3.436 -0.573 2.044; H 2.860 0.263 0.195; H 4.703 0.314 0.585; H 2.409 -0.843 2.315; H 4.233 -0.819 2.756; C -0.130 1.005 1.453; O -0.187 1.661 2.413; C 0.114 0.756 -1.599; O 0.208 1.252 -2.649; C 0.112 -1.761 0.158; O 0.208 -2.916 0.268"}}], "notes_on_the_results": {"doubts": ["ωB97M-V lies 0.40 eV outside the other functionals' range for e⁻ + Ni(C2H4)(CO)3 → Ni(C2H4)(CO)2⁺ + CO + 2 e⁻ (and over 0.3 eV for 1 more threshold), so the main value is unsure. In smaller compounds of transition metals where it did so, CCSD(T) usually lay towards the others.", "The double hybrid lies 1.46 eV outside the other functionals' range for the vertical ionisation energy (and over 0.6 eV for the adiabatic ionisation energy and 3 thresholds). Either side may be wrong, as where one determinant describes a species badly.", "In the reference determinant of B2GP-PLYP-D3(BJ), Ni(C2H4)(CO)3⁻ is a mixture of spins (⟨S²⟩ is 1.00, against 0.75 for a pure doublet), which makes B2GP-PLYP-D3(BJ) less sure.", "In the reference determinant of B2GP-PLYP-D3(BJ), Ni(CO)3⁻ is a mixture of spins (⟨S²⟩ is 0.99, against 0.75 for a pure doublet), which makes B2GP-PLYP-D3(BJ) less sure."]}, "run_times": ["ωB97X-D3(BJ) relaxations of a neutral species, with its vibrations, and its single points in four functionals and with spin–orbit coupling, and its ions at that structure, its Hartree–Fock orbitals and its dipole in small fields, in PySCF, 3 runs (7 to 13 atoms): 522 to 1,019 s each on 8 vCPUs (AMD EPYC).", "search over the ions' shapes, conformers and spins, with the learned potential OrbMol-v2, 4 runs (6 to 13 atoms): 24 to 62 s each on 4 vCPUs (AMD EPYC, Intel Xeon).", "ωB97X-D3(BJ) relaxations of a cation, with its vibrations, and its single points in four functionals and with spin–orbit coupling, in PySCF, 3 runs (7 to 13 atoms): 802 to 1,022 s each on 8 vCPUs (AMD EPYC, Intel Xeon).", "ωB97X-D3(BJ) relaxations of an anion, with its vibrations, and its single points in four functionals and with spin–orbit coupling, in PySCF, 3 runs (7 to 13 atoms): 696 to 2,328 s each on 8 vCPUs (AMD EPYC, Intel Xeon).", "ωB97X-D3(BJ) relaxations of a neutral species, with its vibrations, and its single points in four functionals and with spin–orbit coupling, and its ions at that structure, its Hartree–Fock orbitals and its dipole in small fields, in PySCF, 2 runs (2 to 6 atoms): 21 to 58 s each on 4 vCPUs (AMD EPYC).", "ωB97X-D3(BJ) relaxations of a cation, with its vibrations, and its single points in four functionals and with spin–orbit coupling, in PySCF, 2 runs (2 to 6 atoms): 26 to 63 s each on 4 vCPUs (AMD EPYC).", "ωB97X-D3(BJ) relaxations of an anion, in PySCF, 2 runs (2 to 6 atoms): 14 to 246 s each on 4 vCPUs (AMD EPYC, Intel Xeon)."]}